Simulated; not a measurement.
{"formula": "Zr2Fe3Si", "space_group": "P6_3/mmc", "property": "Raman spectrum", "method": {"name": "harmonic modes at Γ, from force constants by displacements in r²SCAN", "program": "The DFT code, with our own scripts for the modes and their symmetries", "known_error": "In our tests on 8 metals, half of 23 measured Raman lines were met within 2.1%, but three were 13 to 15% off."}, "notes": ["The lines' areas aren't calculated.", "Scattering by magnons is left out.", "The k-points can move a metal's low modes far: in our tests a denser mesh raised one by half in one metal, and made a large imaginary one real in another.", "The remaining notes are on the crystal's structure and ground state.", "r²SCAN can give a metal moments that are too large, or that the real one lacks, and can choose the wrong order."], "caution": "Some of these results are doubtful; see the notes after them.", "structure": {"cell": {"a": 4.982, "c": 8.166}, "sites": [["Zr", "4f", "1/3", "2/3", 0.0631], ["Fe", "6h", 0.8307, 0.6614, 0.25], ["Si", "2a", 0, 0, 0]], "relaxed_in": "r²SCAN", "starting_structure": "a calculated one from the Materials Project"}, "values": {"lines_allowed_by_symmetry": 7, "strongest_line_cm-1": null, "strongest_line_percent_of_area": null, "strongest_line_efficiency_1e-9_per_cm_per_sr": null, "total_efficiency_1e-9_per_cm_per_sr": null, "lines": [{"frequency_cm-1": 129, "symmetry": "E2g", "kinetic_energy_and_motion": "Fe 94%"}, {"frequency_cm-1": 202, "symmetry": "A1g", "kinetic_energy_and_motion": "Zr 99%"}, {"frequency_cm-1": 203, "symmetry": "E2g", "kinetic_energy_and_motion": "Zr 86%"}, {"frequency_cm-1": 206, "symmetry": "E1g", "kinetic_energy_and_motion": "Zr 100%"}, {"frequency_cm-1": 228, "symmetry": "E1g", "kinetic_energy_and_motion": "Fe 100%"}, {"frequency_cm-1": 258, "symmetry": "E2g", "kinetic_energy_and_motion": "Fe 92%"}, {"frequency_cm-1": 304, "symmetry": "A1g", "kinetic_energy_and_motion": "Fe 99%"}], "optical_modes_by_where_symmetry_allows_them": {"Raman": "2A1g + 2E1g + 3E2g", "infrared": "2A2u + 3E1u", "neither Raman nor infrared": "A2g + 2B1g + B1u + 3B2u + 3E2u"}}, "ground_state": {"method": "r²SCAN", "program": "dft", "energy_above_hull_meV_per_atom": 0, "magnetic_order": "ferrimagnetic"}, "notes_on_the_results": {"notes": ["In r²SCAN the crystal has no gap, so any laser would be in resonance.", "A separate calculation of its harmonic spectrum, by frozen waves, found no imaginary mode at its own wavevectors."]}, "run_times": {"this_property": ["r²SCAN finite-difference Γ-point phonons with their ground state (12 atoms, 600 k-points, spin-polarised): 8.0 min on 16 vCPUs (Intel Xeon)."]}}